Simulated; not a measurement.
{"reaction": "Zr(iPr)(NMe2)3 → Zr(NMe2)3 + iPr", "what": "Loss of iPr from tris(dimethylamido)(isopropyl)zirconium as a radical, in the gas", "ligands": {"iPr": "isopropyl", "NMe2": "dimethylamido"}, "about": "Each species is calculated as one uncharged molecule in vacuum, in its lowest form found, whatever its form in a real solid, liquid or vapour. Molecules are chosen to fill series, and some have never been made.", "series": ["Loss of iPr from M(iPr)(NMe2)3 as a radical, in the gas", "Loss of X from Zr(NMe2)3X as a radical, in the gas", "Loss of iPr from Zr(iPr)Z3 as a radical, in the gas"], "method": {"program": "The DFT code, in Gaussian basis sets, with all electrons and scalar relativity (X2C).", "structures": "Shapes, conformers and spins were searched with the learned potential OrbMol-v2. The lowest few of each spin were then relaxed in PBE0-D3(BJ), which also gave the harmonic vibrations. That used x2c-TZVPPall on C and H, and the energies' basis on other atoms.", "energies": "Single points on those structures, each with a search for lower electronic states, in x2c-TZVPPall (quadruple zeta from K on) with added diffuse functions, and with no counterpoise correction. Open shells are unrestricted, and so is a singlet where that lowers it. Each species has the spin that is lowest in ωB97M-V, which is the main method. ωB97M(2) is a double hybrid. Its second-order term can fail badly for a partly filled d shell, above all in the first row.", "CCSD(T)": "On restricted Hartree–Fock orbitals, in x2c-TZVPPall, plus MP2's change on going to x2c-QZVPPall with added diffuse functions. Hf to Hg instead have cc-pwCVTZ-PP and cc-pwCVQZ-PP, with core potentials. The valence is correlated, with any shells just under it, and the rest is frozen. It isn't extrapolated to a complete basis.", "thermal_terms": "An ideal gas at 1 bar, of rigid rotors with PBE0-D3(BJ)'s unscaled harmonic vibrations. The entropy of modes under about 100 cm⁻¹ is damped by Grimme's formula. Only one conformer counts, so entropies and free energies of floppy molecules are rough. All the methods share these terms, and the spin–orbit shift.", "charges_and_bond_orders": "Intrinsic charges and spin populations come from the DFT code's own form of intrinsic atomic orbitals, and bond orders are Wiberg–Mayer indices in similar orbitals.", "spin_orbit_coupling": "Its shift is that of self-consistent two-component PBE0, in a triple-zeta basis with spin–orbit core potentials on heavy atoms. A light degenerate radical has its first-order lowering instead, and a free F, Cl or Br atom has its hydride's shift plus that lowering (an atom's from the DFT code's built-in PBE atom)."}, "check_against_measurements": "This reaction counts as unchecked, as the check had too few cases like it. On 30 measured transition metals' bond enthalpies (nearly all to F, Cl or methyl, and none of them to Zr or Hf), ωB97M-V is off by a mean of 18 kJ/mol (4.8%), and passes the marks that were set beforehand.", "check_of_the_search": "Of 139 random reactions that were searched again, with 2.5 times the effort and other random starts, 0 of 263 species and 2 of 32 saddles came out over 4 kJ/mol lower. The largest fall in a barrier was 41 kJ/mol (13%). The reaction enthalpies moved by a mean of 0.1 kJ/mol (0.04%). That leaves out 1 whose repeat hadn't ended.", "products_less_reactants": {"enthalpy_at_298_K_kJ_per_mol": {"ωB97M-V": 271.1, "PBE0-D3(BJ)": 253.1, "r²SCAN-D4": 238.6, "ωB97M(2)": 271.2, "CCSD(T)": 271.4}, "agreement": "The 5 values agree on its sign. They span 33 kJ/mol, or 12% of ωB97M-V's.", "its_parts_kJ_per_mol": {"ωB97M-V electronic energy": 279.4, "spin–orbit shift": 0.0, "PBE0-D3(BJ) zero-point energy": -10.5, "heating to 298 K": 2.2}, "PBE0-D3(BJ)_entropy_at_298_K_J_per_mol_K": 187, "ωB97M-V_Gibbs_energy_at_1_bar_kJ_per_mol": {"298 K": 215, "500 K": 176, "700 K": 138}, "D3(BJ)_dispersion's_part_of_PBE0's_value_kJ_per_mol": 24.8}, "the_broken_bond_in_PBE0-D3(BJ)": {"ligand": "iPr", "distances_Å": {"Zr–C": 2.273}, "bond_order": 0.75, "relaxed_force_constant_N_per_m": 157, "ligand's_intrinsic_charge_e": -0.42, "ligand's_Bader_charge_e": -0.57, "electronic_energy_to_part_the_unrelaxed_fragments_kJ_per_mol": 311, "their_relaxation_afterwards_kJ_per_mol": {"the rest": -9, "the ligand": -40}}, "ceilings_on_the_rate": {"method": "A rough ceiling, as no path was searched: the equilibrium constant, times the rate at which the two products would rejoin if every collision of hard spheres 5 Å across did so, and at most kT/h. A barrier to rejoining, a change of spin or the need to line up makes the real rate lower, perhaps by powers of ten. It's the forward rate alone, in the high-pressure limit, so a small molecule at a reactor's pressure can be far slower, and a surface far faster. The rates aren't checked against measurements, and an error of 10 kJ/mol changes one 8-fold at 300 °C. The methods share their entropies, whose error can be tenfold too, and isn't in the spread.", "200 °C": {"log10_of_the_rate_per_s": {"ωB97M-V": -10.2, "PBE0-D3(BJ)": -8.2, "r²SCAN-D4": -6.6, "ωB97M(2)": -10.2, "CCSD(T)": -10.3}, "spread_across_methods_in_powers_of_ten": 3.6, "in_ωB97M-V": {"set_by": "the products' parting", "ΔH_kJ_per_mol": 270, "log10_of_the_prefactor_of_exp(−ΔH/RT)_per_s": 19.5}}, "300 °C": {"log10_of_the_rate_per_s": {"ωB97M-V": -5.0, "PBE0-D3(BJ)": -3.4, "r²SCAN-D4": -2.1, "ωB97M(2)": -5.0, "CCSD(T)": -5.1}, "spread_across_methods_in_powers_of_ten": 3.0, "in_ωB97M-V": {"set_by": "the products' parting", "ΔH_kJ_per_mol": 268, "log10_of_the_prefactor_of_exp(−ΔH/RT)_per_s": 19.4}}, "400 °C": {"log10_of_the_rate_per_s": {"ωB97M-V": -1.4, "PBE0-D3(BJ)": 0.0, "r²SCAN-D4": 1.1, "ωB97M(2)": -1.4, "CCSD(T)": -1.4}, "spread_across_methods_in_powers_of_ten": 2.5, "in_ωB97M-V": {"set_by": "the products' parting", "ΔH_kJ_per_mol": 267, "log10_of_the_prefactor_of_exp(−ΔH/RT)_per_s": 19.3}}}, "species": [{"species": "Zr(iPr)(NMe2)3", "name": "tris(dimethylamido)(isopropyl)zirconium", "formula": "C9H25N3Zr", "spin": "singlet", "starts_relaxed": {"by the learned potential": 32, "by DFT, until clearly higher": 1}, "in_PBE0-D3(BJ)": {"bonds_to_the_centre": [{"ligand": "iPr", "count": 1, "distances_Å": {"Zr–C": 2.273}, "bond_order": 0.75, "relaxed_force_constant_N_per_m": 157, "ligand's_intrinsic_charge_e": -0.42}, {"ligand": "NMe2", "count": 3, "distances_Å": {"Zr–N": 2.037}, "bond_order": 0.99, "relaxed_force_constant_N_per_m": 285, "ligand's_intrinsic_charge_e": -0.31}], "angles_degrees": {"C–Zr–N": [103, 105, 106], "N–Zr–N": [113, 114]}, "centre's_charge_e": {"intrinsic": 1.35, "Bader": 2.31}, "dipole_moment_D": 1.6, "highest_filled_level_eV": -5.65, "orbital_gap_eV": 5.33, "zero_point_energy_kJ_per_mol": 880.9, "entropy_at_298_K_J_per_mol_K": 625, "strongest_harmonic_infrared_bands_[cm⁻¹,km/mol]": [[980, 364], [1291, 160], [2967, 673], [2984, 162], [3005, 263]], "atoms_Å": "Zr 0.000 0.000 0.000; C 0.030 -2.522 -1.984; C 0.960 -1.786 -1.028; C 2.258 -1.398 -1.727; H 0.522 -3.380 -2.462; H -0.310 -1.868 -2.796; H -0.862 -2.905 -1.481; H 1.211 -2.470 -0.201; H 2.961 -0.897 -1.054; H 2.780 -2.271 -2.145; H 2.072 -0.720 -2.567; C 1.676 -0.468 2.360; N 1.393 0.552 1.381; C 2.222 1.715 1.535; H 1.492 -0.120 3.387; H 2.718 -0.813 2.307; H 1.044 -1.352 2.203; H 3.290 1.473 1.437; H 1.979 2.466 0.780; H 2.086 2.184 2.520; C -2.081 -0.967 2.205; N -1.713 -0.724 0.837; C -2.753 -1.094 -0.090; H -1.277 -0.670 2.881; H -2.300 -2.029 2.387; H -2.978 -0.399 2.491; H -2.438 -0.924 -1.127; H -3.674 -0.514 0.069; H -3.015 -2.159 -0.011; C 0.873 1.976 -2.016; N -0.321 1.388 -1.460; C -1.519 1.893 -2.074; H 0.967 1.778 -3.093; H 0.900 3.066 -1.875; H 1.773 1.567 -1.541; H -1.546 1.680 -3.153; H -2.406 1.445 -1.623; H -1.606 2.983 -1.958"}}, {"species": "Zr(NMe2)3", "name": "tris(dimethylamido)zirconium", "formula": "C6H18N3Zr", "spin": "doublet", "⟨S²⟩_in_ωB97M-V": 0.752, "starts_relaxed": {"by the learned potential": 32, "by DFT, until clearly higher": 1}, "in_PBE0-D3(BJ)": {"bonds_to_the_centre": [{"ligand": "NMe2", "count": 3, "distances_Å": {"Zr–N": 2.038}, "bond_order": 1.01, "relaxed_force_constant_N_per_m": 280, "ligand's_intrinsic_charge_e": -0.32}], "angles_degrees": {"N–Zr–N": [120]}, "centre's_charge_e": {"intrinsic": 0.97, "Bader": 1.82}, "centre's_intrinsic_spin_population": 1.06, "dipole_moment_D": 0.15, "highest_filled_level_eV": -3.89, "orbital_gap_eV": 3.01, "zero_point_energy_kJ_per_mol": 639.4, "entropy_at_298_K_J_per_mol_K": 526, "strongest_harmonic_infrared_bands_[cm⁻¹,km/mol]": [[549, 135], [982, 383], [1288, 153], [2968, 727], [3006, 228]], "atoms_Å": "Zr 0.000 0.000 0.000; C 1.768 2.464 -0.883; N 0.737 1.900 -0.054; C 0.171 2.877 0.843; H 2.158 1.722 -1.584; H 1.389 3.305 -1.481; H 2.613 2.841 -0.289; H 0.935 3.313 1.503; H -0.584 2.424 1.495; H -0.311 3.705 0.303; C -2.217 -1.719 1.071; N -1.838 -0.353 0.808; C -2.877 0.574 1.168; H -1.401 -2.409 0.830; H -3.095 -2.025 0.484; H -2.457 -1.877 2.132; H -3.108 0.536 2.243; H -2.591 1.600 0.924; H -3.810 0.362 0.627; C 2.380 -1.300 -1.291; N 0.989 -1.499 -0.965; C 0.509 -2.780 -1.409; H 2.557 -1.315 -2.376; H 3.017 -2.074 -0.840; H 2.740 -0.338 -0.911; H -0.555 -2.899 -1.192; H 0.632 -2.901 -2.495; H 1.046 -3.610 -0.926"}}, {"species": "iPr", "name": "isopropyl radical", "formula": "C3H7", "smiles": "C[CH]C", "spin": "doublet", "⟨S²⟩_in_ωB97M-V": 0.754}], "run_times": ["search over shapes, conformers and spins, with the learned potential OrbMol-v2, 3 runs (10 to 38 atoms): 12 to 484 s each on 4 vCPUs (AMD EPYC, Intel Xeon).", "PBE0-D3(BJ) relaxations and vibrations, in the DFT code, 2 runs (28 to 38 atoms): 262 to 549 s each on 16 vCPUs (AMD EPYC).", "single points in four functionals, with PBE0's charges and bond orders, in the DFT code, 2 runs (28 to 38 atoms): 202 to 326 s each on 16 vCPUs (AMD EPYC).", "PBE0-D3(BJ) relaxations and vibrations, in the DFT code (10 atoms): 15 s on 4 vCPUs (AMD EPYC).", "single points in four functionals, with PBE0's charges and bond orders, in the DFT code (10 atoms): 28 s on 4 vCPUs (AMD EPYC).", "PBE0 single points without and with spin–orbit coupling, in the DFT code (38 atoms): 35 s on 16 vCPUs (AMD EPYC).", "CCSD(T) in a triple-zeta basis, and MP2 in a quadruple-zeta one, in the DFT code, 2 runs (28 to 38 atoms): 91 to 113 s each on one H200.", "PBE0 single points without and with spin–orbit coupling, in the DFT code (28 atoms): 133 s on 8 vCPUs (AMD EPYC).", "PBE0 single points without and with spin–orbit coupling, in the DFT code (10 atoms): 13 s on 4 vCPUs (AMD EPYC).", "CCSD(T) in a triple-zeta basis, and MP2 in a quadruple-zeta one, in the DFT code (10 atoms): 24 s on 8 vCPUs (AMD EPYC).", "PBE0-D3(BJ) single points of the two unrelaxed fragments, in the DFT code (28 atoms): 28 s on 16 vCPUs (AMD EPYC)."]}